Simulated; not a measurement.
{"formula": "Sc8RhZn2", "space_group": "C2/m", "property": "a calculation that gave no result", "of": {"calculation": "magnetocrystalline anisotropy", "settings": {"functional": "r2SCAN", "self-consistent": false}}, "method": {"name": "magnetocrystalline anisotropy, for the crystal as relaxed in r²SCAN", "program": "dft"}, "caution": "The crystal's structure or ground state is in some doubt; see the notes after the results.", "structure": {"cell": {"a": 16.065, "b": 4.827, "c": 6.351, "beta": 110.57}, "sites": [["Sc", "4i", 0.0918, 0, 0.4382], ["Sc", "4i", 0.1619, 0, 0.965], ["Sc", "4i", 0.3047, 0, 0.7022], ["Sc", "4i", 0.477, 0, 0.217], ["Rh", "2a", 0, 0, 0], ["Zn", "4i", 0.3212, 0, 0.2979]], "relaxed_in": "r²SCAN", "starting_structure": "a calculated one from the Alexandria database"}, "ground_state": {"method": "r²SCAN", "program": "dft", "energy_above_hull_meV_per_atom": 39, "magnetic_order": "ferromagnetic", "kind_of_order_is_decided_in_this_method": false}, "notes_on_the_results": {"notes": ["The anisotropy is not settled, since the spins' response to spin–orbit coupling could not be solved.", "The remaining notes are on the crystal's structure and ground state.", "The magnetic order is undecided, since the lowest states are too close to rank with confidence. DFT often gives a metal weak moments that the real one lacks, so this one's may not be real."]}, "run_times": {"this_calculation": ["r²SCAN single point with force-theorem magnetic anisotropy, stopped by an error (11 atoms, 243 k-points, spin-polarised): 61 s on 16 vCPUs (AMD EPYC)."]}}